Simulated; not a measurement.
{"formula": "Mg2Pt3Si", "space_group": "R-3m", "property": "band gap", "method": {"name": "HSE06, without phonons or spin–orbit coupling, but for the values that name the coupling", "program": "dft", "known_error": "In our tests HSE06 closed several narrow gaps, of up to 0.3 eV, and an optical one of 0.75 eV. A zero can also be false where the real crystal has a lower symmetry."}, "values": {"band_gap_eV": 0.0, "band_gap_with_spin_orbit_eV": 0.0}, "structure": {"cell": {"a": 5.43, "c": 11.291}, "sites": [["Mg", "6c", 0, 0, 0.3734], ["Pt", "9d", 0.5, 0, 0.5], ["Si", "3a", 0, 0, 0]], "relaxed_in": "r²SCAN", "starting_structure": "a calculated one from the Alexandria database"}, "ground_state": {"method": "r²SCAN", "program": "dft", "energy_above_hull_meV_per_atom": 0, "band_gap_eV": 0.0, "band_gap_with_spin_orbit_eV": 0.0, "magnetic_order": "none"}, "notes_on_the_results": {"notes": ["The valence and conduction bands overlap, by at least 0.56 eV.", "When HSE06 is made self-consistent with spin–orbit coupling, any gap is still under 0.05 eV.", "The remaining notes are on the crystal's structure and ground state.", "Spin–orbit coupling takes the ground state's density of states at the Fermi level from 0.24 to 0.18 per eV per atom."]}, "run_times": {"this_property": ["HSE06 single point with band energies (6 atoms, 175 k-points, bands at 12 k-points): 18 s on 16 vCPUs (AMD EPYC).", "HSE06+SOC single point with band energies (6 atoms, 175 k-points, bands at 2 k-points): 2.3 min on 16 vCPUs (AMD EPYC).", "Together these used 42 vCPU-minutes."]}}